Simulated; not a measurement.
{"formula": "EuZn2Si2", "space_group": "I4/mmm", "property": "orbital make-up of the electronic states", "method": {"name": "r²SCAN, with Löwdin's projections of the states", "program": "our DFT code", "known_error": "In our tests on 61 crystals, our DFT code and VASP agreed within 0.05 eV on a centre and 1 point on a share nine times in ten, but another choice of orbitals often changes a share by 10 to 60% of itself, and typically moves a centre by 0.1 eV, or by 0.3 for an early metal's d and 0.7 for a metal's p."}, "notes": ["Our DFT code projects the states on free atoms' orbitals, made orthogonal by Löwdin's method, and our own script averages over energy, so counts and shares are approximate.", "A shell's centre is the mean energy of the middle 80% of its filled states, over all its element's atoms, and its marks are the means around their 10% and 90% points. Its count includes its share of the bonds, so a formally empty shell has one too.", "In our tests against measurement (in arXiv:1505.05245 and arXiv:2007.11150), r²SCAN put the d states of Zn and Cd 1.6 to 3.2 eV too high.", "Energies are from the Fermi level, and states are counted down to −12 eV, or −17 for Eu 5d, Zn 3d and Si 3p. A shell may have gaps between its marks, so its centre is a mean and needn't be a level. Weight in a distant band can pull a mark far out, and the centre too.", "Densities of states are of both spins, and are converged to about 5%, except beside narrow peaks and in dips. Those at the Fermi level are averaged over about 0.1 eV, so beside a steep edge they take in its tail.", "The rest of the states lies in shells that aren't named, such as most elements' outer s, or in no orbital, as between the atoms. Most metals' empty p shells aren't projected on, so their neighbours' counts and shares take in part of that weight.", "The d shell of Eu is wide enough to take in part of the neighbours' states, so its weight in the filled states and at the Fermi level can be too high.", "These states are calculated without spin–orbit coupling, which would split Eu 4f.", "The remaining notes are on the crystal's structure and ground state.", "r²SCAN puts Eu's filled 4f levels too high, which narrows the gap of a compound of divalent Eu or closes it, and its volume can be 5% too small.", "r²SCAN can choose the wrong magnetic order in a metal."], "caution": "The crystal's structure or ground state is in some doubt; see the notes after the results.", "structure": {"cell": {"a": 4.236, "c": 10.128}, "sites": [["Eu", "2a", 0, 0, 0], ["Zn", "4d", 0, 0.5, 0.25], ["Si", "4e", 0, 0, 0.3835]], "relaxed_in": "r²SCAN", "starting_structure": "a calculated one from the Materials Project"}, "values": {"filled_shells": {"Eu 5d": {"electrons_per_atom": 2.1, "centre_eV": -4.12, "lower_mark_eV": -9.8, "upper_mark_eV": -0.9}, "Eu 4f": {"electrons_per_atom": 6.9, "centre_eV": -0.62, "lower_mark_eV": -0.8, "upper_mark_eV": -0.5}, "Zn 3d": {"electrons_per_atom": 9.9, "centre_eV": -8.24, "lower_mark_eV": -8.7, "upper_mark_eV": -7.9}, "Si 3p": {"electrons_per_atom": 3.4, "centre_eV": -3.8, "lower_mark_eV": -7.7, "upper_mark_eV": -1.4}}, "states_at_the_fermi_level_per_eV_per_atom": 0.21, "mean_states_per_eV_per_atom_in_ranges_from_the_fermi_level": {"−1.5 to 0 eV": 1.09, "−0.3 to 0 eV": 0.22, "0 to 0.3 eV": 0.26, "0 to 1.5 eV": 0.38}, "shares_at_the_fermi_level_percent": {"Si 3p": 34, "Eu 4f": 22, "Eu 5d": 19, "Zn 3d": 2, "the rest": 23}, "states_at_the_fermi_level_per_eV_per_atom_of_its_element": {"Eu 5d": 0.2, "Eu 4f": 0.23, "Zn 3d": 0.009, "Si 3p": 0.17}}, "ground_state": {"method": "r²SCAN", "program": "our DFT code", "energy_above_hull_meV_per_atom": 0, "magnetic_order": "ferromagnetic"}, "notes_on_the_results": {"notes": ["Within 1.5 eV of the Fermi level the density of states, per eV and atom and averaged over about 0.1 eV, is highest (5.48) at −0.60 eV. It stays above half of that from −0.72 to −0.53 eV. Within 1.5 eV of the Fermi level it is lowest (0.20) at −0.05 eV.", "The remaining notes are on the crystal's structure and ground state.", "Learned potentials relaxed some other structures of this formula and put them higher, and DFT didn't calculate them, so one may still be lower."]}, "run_times": {"this_property": ["Our DFT code, r²SCAN single point with density of states (5 atoms, 9×9×9 k-mesh, 17×17×17 k-mesh for the density of states, spin-polarised): 15 s on 16 vCPUs (AMD EPYC)."]}}